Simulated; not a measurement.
{"formula": "Zn2FeV3O11", "space_group": "P-1", "property": "electric field gradients and quadrupole couplings", "method": {"name": "r²SCAN+U (U = 2.5 eV on Fe and 1 eV on V)", "program": "dft", "known_error": "In our tests on 74 crystals, none a known magnet or with a U, 83 quadrupole couplings lay typically 10% from the measured ones, but small ones can be far off, and in four salts with nearly degenerate d orbitals Fe's Mössbauer splittings were mostly 1.6 to 3 times too large."}, "notes": ["The gradients are for atoms at rest. Vzz is the tensor's principal value of largest size. A coupling is the size of eQVzz/h, for the isotope's tabulated quadrupole moment Q (Stone, IAEA, INDC(NDS)-0833, 2021). A site's number counts its element's sites in the structure's order.", "The gradients are those of the magnetic state, whose order, uneven filling of the orbitals or slight distortion can give a site a gradient or an asymmetry that the structure's symmetry forbids. Where it makes a site's atoms differ, the largest is given. An NQR line leaves out the hyperfine field of that order, which would split it.", "The remaining notes are on the crystal's structure and ground state.", "In our tests on oxides, the gap in r²SCAN with a U missed measured ones by 0.5 eV on average, and was about as often too wide as too narrow.", "r²SCAN+U can choose the wrong magnetic order, or give one to a crystal that really has none."], "caution": "Some of these results are doubtful; see the notes after them.", "structure": {"cell": {"a": 6.5, "b": 6.819, "c": 9.881, "alpha": 97.74, "beta": 102.25, "gamma": 100.97}, "sites": [["Zn", "2i", 0.1767, 0.3784, 0.3355], ["Zn", "2i", 0.2137, 0.9932, 0.7182], ["Fe", "2i", 0.3062, 0.3231, 0.9967], ["V", "2i", 0.2492, 0.8242, 0.0243], ["V", "2i", 0.3034, 0.9257, 0.384], ["V", "2i", 0.3243, 0.5132, 0.7089], ["O", "2i", 0.0135, 0.2826, 1.0069], ["O", "2i", 0.1107, 0.0647, 0.3493], ["O", "2i", 0.152, 0.6802, 0.7199], ["O", "2i", 0.1916, 0.6846, 0.356], ["O", "2i", 0.2548, 0.2995, 0.783], ["O", "2i", 0.287, 0.0268, 0.936], ["O", "2i", 0.3038, 0.4291, 0.5423], ["O", "2i", 0.3509, 0.9239, 0.1945], ["O", "2i", 0.3749, 0.6234, 0.9862], ["O", "2i", 0.3861, 0.9908, 0.5776], ["O", "2i", 0.3958, 0.3735, 0.2153]], "relaxed_in": "r²SCAN+U (U = 2.5 eV on Fe and 1 eV on V)", "starting_structure": "a calculated one from the Materials Project"}, "values": {"sites": {"Zn1": {"Vzz_1e21_V_per_m2": 1.29, "asymmetry": 0.94, "isotope": "67Zn", "quadrupole_coupling_size_MHz": 3.82, "highest_NQR_line_MHz": 1.02}, "Zn2": {"Vzz_1e21_V_per_m2": 3.67, "asymmetry": 0.24, "isotope": "67Zn", "quadrupole_coupling_size_MHz": 10.8, "highest_NQR_line_MHz": 3.21}, "Fe": {"Vzz_1e21_V_per_m2": -3.77, "asymmetry": 0.56}, "V1": {"Vzz_1e21_V_per_m2": 3.22, "asymmetry": 0.66, "Vzz_axis": "at 51° to its shortest bond (to O)", "isotope": "51V", "quadrupole_coupling_size_MHz": 4.05, "highest_NQR_line_MHz": 0.827}, "V2": {"Vzz_1e21_V_per_m2": 3.52, "asymmetry": 0.4, "Vzz_axis": "at 70° to its shortest bond (to O)", "isotope": "51V", "quadrupole_coupling_size_MHz": 4.43, "highest_NQR_line_MHz": 0.933}, "V3": {"Vzz_1e21_V_per_m2": -2.54, "asymmetry": 0.56, "Vzz_axis": "at 88° to its shortest bond (to O)", "isotope": "51V", "quadrupole_coupling_size_MHz": 3.2, "highest_NQR_line_MHz": 0.663}, "O1": {"Vzz_1e21_V_per_m2": 3.4, "asymmetry": 0.36, "isotope": "17O", "quadrupole_coupling_size_MHz": 2.11, "highest_NQR_line_MHz": 0.617}, "O2": {"Vzz_1e21_V_per_m2": 2.62, "asymmetry": 0.75, "isotope": "17O", "quadrupole_coupling_size_MHz": 1.62, "highest_NQR_line_MHz": 0.447}, "O3": {"Vzz_1e21_V_per_m2": -5.07, "asymmetry": 0.34, "isotope": "17O", "quadrupole_coupling_size_MHz": 3.14, "highest_NQR_line_MHz": 0.922}, "O4": {"Vzz_1e21_V_per_m2": -2.93, "asymmetry": 0.89, "isotope": "17O", "quadrupole_coupling_size_MHz": 1.81, "highest_NQR_line_MHz": 0.489}, "O5": {"Vzz_1e21_V_per_m2": -3.15, "asymmetry": 0.97, "isotope": "17O", "quadrupole_coupling_size_MHz": 1.95, "highest_NQR_line_MHz": 0.518}, "O6": {"Vzz_1e21_V_per_m2": -3.86, "asymmetry": 0.52, "isotope": "17O", "quadrupole_coupling_size_MHz": 2.39, "highest_NQR_line_MHz": 0.685}, "O7": {"Vzz_1e21_V_per_m2": 2.99, "asymmetry": 0.55, "isotope": "17O", "quadrupole_coupling_size_MHz": 1.85, "highest_NQR_line_MHz": 0.528}, "O8": {"Vzz_1e21_V_per_m2": 3.56, "asymmetry": 0.06, "isotope": "17O", "quadrupole_coupling_size_MHz": 2.21, "highest_NQR_line_MHz": 0.661}, "O9": {"Vzz_1e21_V_per_m2": -4.39, "asymmetry": 0.42, "isotope": "17O", "quadrupole_coupling_size_MHz": 2.72, "highest_NQR_line_MHz": 0.789}, "O10": {"Vzz_1e21_V_per_m2": -5.45, "asymmetry": 0.53, "isotope": "17O", "quadrupole_coupling_size_MHz": 3.38, "highest_NQR_line_MHz": 0.965}, "O11": {"Vzz_1e21_V_per_m2": -3.99, "asymmetry": 0.13, "isotope": "17O", "quadrupole_coupling_size_MHz": 2.47, "highest_NQR_line_MHz": 0.739}}}, "ground_state": {"method": "r²SCAN+U", "program": "dft", "energy_above_hull_meV_per_atom": 4, "magnetic_order": "antiferromagnetic"}, "notes_on_the_results": {"notes": ["By Löwdin's projections, V1's d orbitals hold 3.22 electrons, and dxy + dx²−y² − (dxz + dyz)/2 − dz² is +0.03, with z along the axis of Vzz; V2's d orbitals hold 3.18 electrons, and dxy + dx²−y² − (dxz + dyz)/2 − dz² is +0.16, with z along the axis of Vzz; V3's d orbitals hold 3.21 electrons, and dxy + dx²−y² − (dxz + dyz)/2 − dz² is 0.00, with z along the axis of Vzz. These counts move charge from anions to cations, so they compare only between sites with like neighbours, and to about 0.03 electron. A positive imbalance makes Vzz more positive, but uneven p orbitals, which aren't counted, often outweigh it.", "Where the asymmetry is near 1, Vzz's sign and axis say little."]}, "run_times": {"this_property": ["r²SCAN+U single point with electric field gradients (68 atoms, 60 k-points, spin-polarised): 6.7 min on 16 vCPUs (AMD EPYC).", "r²SCAN+U single point (68 atoms, 60 k-points, spin-polarised): 6.8 min on 16 vCPUs (AMD EPYC).", "Together these used 3.6 vCPU-hours."]}}